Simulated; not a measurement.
{"formula": "Ag2CoScF7", "space_group": "Imma", "property": "shifts of the vibrations at Γ with pressure", "method": {"name": "harmonic modes at Γ, from force constants by displacements in r²SCAN+U, in cells with 2% less and more volume, with the shape and atoms relaxed, in the same magnetic order", "program": "The DFT code, with our own scripts for the modes and their slopes", "known_error": "We haven't tested a magnet's slopes against measurement, but in 14 insulators without moments, half of 62 measured slopes, all under 10 cm⁻¹ per GPa, were met within 0.4."}, "notes": ["A Grüneisen parameter is −d ln ν/d ln V, and a slope is that times the frequency over the bulk modulus, both at zero pressure and 0 K.", "A line whose frequency is imaginary or zero is given no shift.", "Under 50 cm⁻¹ neither a Grüneisen parameter nor a slope counts as a value, since a small error in the forces can change them much.", "In our tests, two codes' Grüneisen parameters differed by up to 0.15 for lines above 170 cm⁻¹, and mostly by up to 0.4 for those from 90 to 150, and none under 90 was compared. For a line near 90 cm⁻¹ that pressure softens fast, they were −5.9 and −4.4.", "Polar modes are taken at their transverse frequencies.", "A negative frequency is an imaginary one.", "Wavevectors q are in the reciprocal axes of the conventional cell. After ≡ comes the shortest equivalent one.", "The remaining notes are on the crystal's structure and ground state.", "In our tests on five chlorides and bromides, the gap in r²SCAN with a U was up to 1.5 eV too narrow. We have tested no fluoride, whose gap may be several eV too narrow.", "r²SCAN+U can choose the wrong magnetic order, or give one to a crystal that really has none."], "caution": "Some of these results are doubtful; see the notes after them.", "values": {"highest_mode_slope_cm-1_per_GPa": 7.3, "highest_mode_gruneisen_parameter": 0.98, "least_gruneisen_parameter_of_modes_from_50_cm-1": -2.0, "modes": [{"frequency_cm-1": -25, "symmetry": "B1g", "allowed_in": "Raman", "gruneisen_parameter": null, "slope_cm-1_per_GPa": null, "kinetic_energy_and_motion": "F 100%"}, {"frequency_cm-1": -15, "symmetry": "B2u", "allowed_in": "infrared", "gruneisen_parameter": null, "slope_cm-1_per_GPa": null, "kinetic_energy_and_motion": "Ag 78%, F 18%"}, {"frequency_cm-1": -14, "symmetry": "B1u", "allowed_in": "infrared", "gruneisen_parameter": null, "slope_cm-1_per_GPa": null, "kinetic_energy_and_motion": "Ag 88%"}, {"frequency_cm-1": -9, "symmetry": "B3u", "allowed_in": "infrared", "gruneisen_parameter": null, "slope_cm-1_per_GPa": null, "kinetic_energy_and_motion": "Ag 97%"}, {"frequency_cm-1": 38, "symmetry": "B1u", "allowed_in": "infrared", "gruneisen_parameter": null, "slope_cm-1_per_GPa": null, "kinetic_energy_and_motion": "Ag 86%"}, {"frequency_cm-1": 52, "symmetry": "Au", "allowed_in": "neither Raman nor infrared", "gruneisen_parameter": -1.2, "slope_cm-1_per_GPa": -0.8, "kinetic_energy_and_motion": "Ag 79%"}, {"frequency_cm-1": 56, "symmetry": "B2u", "allowed_in": "infrared", "gruneisen_parameter": -2.0, "slope_cm-1_per_GPa": -1.6, "kinetic_energy_and_motion": "Ag 54%, F 24%, Sc 17%"}, {"frequency_cm-1": 57, "symmetry": "B3u", "allowed_in": "infrared", "gruneisen_parameter": 0.0, "slope_cm-1_per_GPa": 0.0, "kinetic_energy_and_motion": "Ag 79%, F 16%"}, {"frequency_cm-1": 59, "symmetry": "Au", "allowed_in": "neither Raman nor infrared", "gruneisen_parameter": 2.1, "slope_cm-1_per_GPa": 1.7, "kinetic_energy_and_motion": "Ag 95%"}, {"frequency_cm-1": 61, "symmetry": "B1u", "allowed_in": "infrared", "gruneisen_parameter": -1.6, "slope_cm-1_per_GPa": -1.3, "kinetic_energy_and_motion": "Ag 77%, F 17%"}, {"frequency_cm-1": 65, "symmetry": "B2u", "allowed_in": "infrared", "gruneisen_parameter": 1.3, "slope_cm-1_per_GPa": 1.1, "kinetic_energy_and_motion": "Ag 53%, F 30%"}, {"frequency_cm-1": 85, "symmetry": "B3g", "allowed_in": "Raman", "gruneisen_parameter": 2.1, "slope_cm-1_per_GPa": 2.4, "kinetic_energy_and_motion": "F 100%"}, {"frequency_cm-1": 92, "symmetry": "B3u", "allowed_in": "infrared", "gruneisen_parameter": 2.8, "slope_cm-1_per_GPa": 3.5, "kinetic_energy_and_motion": "Ag 44%, F 28%, Co 27%"}, {"frequency_cm-1": 94, "symmetry": "B1u", "allowed_in": "infrared", "gruneisen_parameter": 0.9, "slope_cm-1_per_GPa": 1.2, "kinetic_energy_and_motion": "Ag 52%, F 26%, Co 17%"}, {"frequency_cm-1": 98, "symmetry": "B2u", "allowed_in": "infrared", "gruneisen_parameter": 0.8, "slope_cm-1_per_GPa": 1.1, "kinetic_energy_and_motion": "F 73%, Ag 23%"}, {"frequency_cm-1": 101, "symmetry": "B3u", "allowed_in": "infrared", "gruneisen_parameter": 0.4, "slope_cm-1_per_GPa": 0.5, "kinetic_energy_and_motion": "F 51%, Co 26%, Ag 20%"}, {"frequency_cm-1": 107, "symmetry": "B3g", "allowed_in": "Raman", "gruneisen_parameter": 0.5, "slope_cm-1_per_GPa": 0.8, "kinetic_energy_and_motion": "F 100%"}, {"frequency_cm-1": 125, "symmetry": "B2g", "allowed_in": "Raman", "gruneisen_parameter": 0.7, "slope_cm-1_per_GPa": 1.2, "kinetic_energy_and_motion": "F 100%"}, {"frequency_cm-1": 125, "symmetry": "Au", "allowed_in": "neither Raman nor infrared", "gruneisen_parameter": 1.5, "slope_cm-1_per_GPa": 2.5, "kinetic_energy_and_motion": "Co 37%, F 29%, Sc 21%"}, {"frequency_cm-1": 137, "symmetry": "Ag", "allowed_in": "Raman", "gruneisen_parameter": 1.4, "slope_cm-1_per_GPa": 2.6, "kinetic_energy_and_motion": "F 100%"}, {"frequency_cm-1": 141, "symmetry": "B2u", "allowed_in": "infrared", "gruneisen_parameter": 0.4, "slope_cm-1_per_GPa": 0.7, "kinetic_energy_and_motion": "F 57%, Ag 16%"}, {"frequency_cm-1": 141, "symmetry": "B1u", "allowed_in": "infrared", "gruneisen_parameter": 1.8, "slope_cm-1_per_GPa": 3.4, "kinetic_energy_and_motion": "F 57%, Sc 21%, Ag 17%"}, {"frequency_cm-1": 142, "symmetry": "B1g", "allowed_in": "Raman", "gruneisen_parameter": 1.7, "slope_cm-1_per_GPa": 3.2, "kinetic_energy_and_motion": "F 100%"}, {"frequency_cm-1": 142, "symmetry": "Au", "allowed_in": "neither Raman nor infrared", "gruneisen_parameter": -0.3, "slope_cm-1_per_GPa": -0.7, "kinetic_energy_and_motion": "F 97%"}, {"frequency_cm-1": 148, "symmetry": "Au", "allowed_in": "neither Raman nor infrared", "gruneisen_parameter": 1.5, "slope_cm-1_per_GPa": 3.0, "kinetic_energy_and_motion": "F 66%, Co 22%"}, {"frequency_cm-1": 153, "symmetry": "B1u", "allowed_in": "infrared", "gruneisen_parameter": 0.4, "slope_cm-1_per_GPa": 0.8, "kinetic_energy_and_motion": "F 47%, Co 25%, Sc 19%"}, {"frequency_cm-1": 157, "symmetry": "B3u", "allowed_in": "infrared", "gruneisen_parameter": 1.1, "slope_cm-1_per_GPa": 2.2, "kinetic_energy_and_motion": "F 52%, Co 31%"}, {"frequency_cm-1": 169, "symmetry": "B2u", "allowed_in": "infrared", "gruneisen_parameter": 0.8, "slope_cm-1_per_GPa": 1.9, "kinetic_energy_and_motion": "F 74%, Sc 16%"}, {"frequency_cm-1": 178, "symmetry": "Ag", "allowed_in": "Raman", "gruneisen_parameter": 0.9, "slope_cm-1_per_GPa": 2.2, "kinetic_energy_and_motion": "F 100%"}, {"frequency_cm-1": 181, "symmetry": "B2g", "allowed_in": "Raman", "gruneisen_parameter": 1.88, "slope_cm-1_per_GPa": 4.6, "kinetic_energy_and_motion": "F 100%"}, {"frequency_cm-1": 190, "symmetry": "Au", "allowed_in": "neither Raman nor infrared", "gruneisen_parameter": 1.38, "slope_cm-1_per_GPa": 3.5, "kinetic_energy_and_motion": "F 84%"}, {"frequency_cm-1": 191, "symmetry": "B3g", "allowed_in": "Raman", "gruneisen_parameter": 1.34, "slope_cm-1_per_GPa": 3.5, "kinetic_energy_and_motion": "F 100%"}, {"frequency_cm-1": 194, "symmetry": "B3u", "allowed_in": "infrared", "gruneisen_parameter": 0.77, "slope_cm-1_per_GPa": 2.0, "kinetic_energy_and_motion": "F 59%, Co 23%"}, {"frequency_cm-1": 194, "symmetry": "B1u", "allowed_in": "infrared", "gruneisen_parameter": 0.5, "slope_cm-1_per_GPa": 1.3, "kinetic_energy_and_motion": "F 76%"}, {"frequency_cm-1": 195, "symmetry": "B1g", "allowed_in": "Raman", "gruneisen_parameter": 1.12, "slope_cm-1_per_GPa": 3.0, "kinetic_energy_and_motion": "F 100%"}, {"frequency_cm-1": 203, "symmetry": "B3u", "allowed_in": "infrared", "gruneisen_parameter": 1.07, "slope_cm-1_per_GPa": 2.9, "kinetic_energy_and_motion": "F 81%, Co 17%"}, {"frequency_cm-1": 217, "symmetry": "B2u", "allowed_in": "infrared", "gruneisen_parameter": 0.16, "slope_cm-1_per_GPa": 0.5, "kinetic_energy_and_motion": "F 91%"}, {"frequency_cm-1": 231, "symmetry": "B1u", "allowed_in": "infrared", "gruneisen_parameter": -0.02, "slope_cm-1_per_GPa": -0.1, "kinetic_energy_and_motion": "F 79%"}, {"frequency_cm-1": 253, "symmetry": "B2u", "allowed_in": "infrared", "gruneisen_parameter": 1.94, "slope_cm-1_per_GPa": 6.7, "kinetic_energy_and_motion": "F 47%, Sc 25%"}, {"frequency_cm-1": 263, "symmetry": "B1u", "allowed_in": "infrared", "gruneisen_parameter": 2.21, "slope_cm-1_per_GPa": 7.9, "kinetic_energy_and_motion": "F 67%"}, {"frequency_cm-1": 266, "symmetry": "B2g", "allowed_in": "Raman", "gruneisen_parameter": 0.9, "slope_cm-1_per_GPa": 3.2, "kinetic_energy_and_motion": "F 100%"}, {"frequency_cm-1": 272, "symmetry": "Ag", "allowed_in": "Raman", "gruneisen_parameter": 1.25, "slope_cm-1_per_GPa": 4.6, "kinetic_energy_and_motion": "F 100%"}, {"frequency_cm-1": 277, "symmetry": "B3g", "allowed_in": "Raman", "gruneisen_parameter": 0.99, "slope_cm-1_per_GPa": 3.7, "kinetic_energy_and_motion": "F 100%"}, {"frequency_cm-1": 283, "symmetry": "Ag", "allowed_in": "Raman", "gruneisen_parameter": 0.88, "slope_cm-1_per_GPa": 3.4, "kinetic_energy_and_motion": "F 100%"}, {"frequency_cm-1": 317, "symmetry": "B2u", "allowed_in": "infrared", "gruneisen_parameter": 1.57, "slope_cm-1_per_GPa": 6.7, "kinetic_energy_and_motion": "Co 37%, F 32%, Sc 30%; stretches Co–F"}, {"frequency_cm-1": 330, "symmetry": "B1u", "allowed_in": "infrared", "gruneisen_parameter": 0.74, "slope_cm-1_per_GPa": 3.3, "kinetic_energy_and_motion": "Co 61%, F 25%; stretches Co–F"}, {"frequency_cm-1": 353, "symmetry": "B1u", "allowed_in": "infrared", "gruneisen_parameter": 1.44, "slope_cm-1_per_GPa": 6.9, "kinetic_energy_and_motion": "Co 53%, F 31%; stretches Co–F"}, {"frequency_cm-1": 354, "symmetry": "Au", "allowed_in": "neither Raman nor infrared", "gruneisen_parameter": 1.18, "slope_cm-1_per_GPa": 5.7, "kinetic_energy_and_motion": "F 41%, Sc 31%, Co 27%; stretches Co–F"}, {"frequency_cm-1": 366, "symmetry": "B3u", "allowed_in": "infrared", "gruneisen_parameter": 1.35, "slope_cm-1_per_GPa": 6.7, "kinetic_energy_and_motion": "Co 37%, F 32%, Sc 30%; stretches Co–F"}, {"frequency_cm-1": 377, "symmetry": "B3g", "allowed_in": "Raman", "gruneisen_parameter": 1.56, "slope_cm-1_per_GPa": 7.9, "kinetic_energy_and_motion": "F 100%; stretches Sc–F"}, {"frequency_cm-1": 390, "symmetry": "B2g", "allowed_in": "Raman", "gruneisen_parameter": 1.42, "slope_cm-1_per_GPa": 7.5, "kinetic_energy_and_motion": "F 100%; stretches Co–F"}, {"frequency_cm-1": 394, "symmetry": "Ag", "allowed_in": "Raman", "gruneisen_parameter": 1.33, "slope_cm-1_per_GPa": 7.1, "kinetic_energy_and_motion": "F 100%; stretches Sc–F"}, {"frequency_cm-1": 407, "symmetry": "B2u", "allowed_in": "infrared", "gruneisen_parameter": 1.52, "slope_cm-1_per_GPa": 8.4, "kinetic_energy_and_motion": "F 57%, Sc 42%; stretches Sc–F"}, {"frequency_cm-1": 410, "symmetry": "B1u", "allowed_in": "infrared", "gruneisen_parameter": 1.56, "slope_cm-1_per_GPa": 8.7, "kinetic_energy_and_motion": "F 61%, Sc 39%; stretches Sc–F"}, {"frequency_cm-1": 416, "symmetry": "B1g", "allowed_in": "Raman", "gruneisen_parameter": 1.44, "slope_cm-1_per_GPa": 8.1, "kinetic_energy_and_motion": "F 100%; stretches Sc–F and Co–F"}, {"frequency_cm-1": 465, "symmetry": "B3u", "allowed_in": "infrared", "gruneisen_parameter": 1.2, "slope_cm-1_per_GPa": 7.6, "kinetic_energy_and_motion": "F 77%, Co 16%; stretches Co–F"}, {"frequency_cm-1": 475, "symmetry": "B2u", "allowed_in": "infrared", "gruneisen_parameter": 1.24, "slope_cm-1_per_GPa": 8.0, "kinetic_energy_and_motion": "F 67%, Sc 32%; stretches Sc–F"}, {"frequency_cm-1": 488, "symmetry": "B1u", "allowed_in": "infrared", "gruneisen_parameter": 1.26, "slope_cm-1_per_GPa": 8.3, "kinetic_energy_and_motion": "F 68%, Sc 31%; stretches Sc–F"}, {"frequency_cm-1": 492, "symmetry": "Au", "allowed_in": "neither Raman nor infrared", "gruneisen_parameter": 1.33, "slope_cm-1_per_GPa": 8.8, "kinetic_energy_and_motion": "F 65%, Sc 34%; stretches Sc–F"}, {"frequency_cm-1": 512, "symmetry": "B3u", "allowed_in": "infrared", "gruneisen_parameter": 1.39, "slope_cm-1_per_GPa": 9.7, "kinetic_energy_and_motion": "F 73%, Sc 23%; stretches Sc–F and Co–F"}, {"frequency_cm-1": 525, "symmetry": "B3g", "allowed_in": "Raman", "gruneisen_parameter": 0.98, "slope_cm-1_per_GPa": 7.0, "kinetic_energy_and_motion": "F 100%; stretches Sc–F and Co–F"}, {"frequency_cm-1": 535, "symmetry": "B2g", "allowed_in": "Raman", "gruneisen_parameter": 0.98, "slope_cm-1_per_GPa": 7.1, "kinetic_energy_and_motion": "F 100%; stretches Co–F"}, {"frequency_cm-1": 553, "symmetry": "Ag", "allowed_in": "Raman", "gruneisen_parameter": 0.98, "slope_cm-1_per_GPa": 7.3, "kinetic_energy_and_motion": "F 100%; stretches Sc–F and Co–F"}], "bulk_modulus_GPa": 74, "percent_change_of_axes_for_1_percent_of_volume": {"a": 0.23, "b": 0.31, "c": 0.46}}, "structure": {"cell": {"a": 7.486, "b": 10.544, "c": 7.804}, "sites": [["Ag", "4a", 0, 0, 0], ["Ag", "4c", 0.25, 0.25, 0.25], ["Co", "4d", 0.25, 0.25, 0.75], ["Sc", "4b", 0, 0, 0.5], ["F", "4e", 0, 0.25, 0.8369], ["F", "8h", 0, 0.0941, 0.271], ["F", "16j", 0.1982, 0.1186, 0.5646]], "relaxed_in": "r²SCAN+U (U = 2.3 eV on Co)", "starting_structure": "a calculated one from the Materials Cloud three-dimensional crystals database, as copied in the data set Massive Atomic Diversity"}, "ground_state": {"method": "r²SCAN+U", "program": "dft", "energy_above_hull_meV_per_atom": 19, "magnetic_order": "antiferromagnetic"}, "notes_on_the_results": {"notes": ["The lowest frequency is too near zero to tell whether the crystal would distort, since for such a vibration a real one under 29 cm⁻¹ can't be told from an imaginary one.", "Its harmonic spectrum, by frozen waves, has a mode of 32i cm⁻¹ at the zone-boundary point q = (0, 0, 1) ≡ (0, 1, 0), so the crystal may distort at 0 K, and all of this is for the undistorted structure."]}, "run_times": {"this_property": ["r²SCAN+U relaxation in a fixed cell, 6 runs (22 atoms, 5×5×5 k-mesh, spin-polarised): from 24 s (1 step) to 58 s (4 steps) on 16 vCPUs (AMD EPYC), summing to 4.2 min.", "r²SCAN+U finite-difference Γ-point phonons with their ground state, 3 runs (22 atoms, 48 k-points, spin-polarised): 46 to 49 min each on 16 vCPUs (AMD EPYC), summing to 2.4 h.", "Together these used 39 vCPU-hours."]}}